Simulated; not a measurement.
{"formula": "Sr2LaZn3", "space_group": "Cmmm", "property": "relaxed structure and formation energy", "method": {"name": "r²SCAN", "program": "dft", "known_error": "On alloys and other crystals with few anions or none in our tests, it missed measured formation enthalpies by 0.05 eV per atom and volumes by 1.5% on average. Its competing phases and elements may have used any of our builds. Put on one zero, their energies agreed within 0.13 meV per atom in nine of ten, but about one magnetic run in fifty ended in another state."}, "notes": ["A learned potential took the relaxation's first steps, and DFT finished it. No distortion of lower symmetry was looked for, except any that an order of spins or orbitals brings, so the crystal may be unstable against one.", "The hull is built from a list of measured and predicted phases of these elements, in the same method. Most of those were relaxed by a learned potential and then loosely by DFT, which in a few left the potential's cell as it was.", "The states at the Fermi level are averaged over about 0.1 eV.", "A label such as Sr1 counts that element's sites, in the structure's order.", "The formation energy is relative to fcc Sr (ferromagnetic in r²SCAN, unlike the real metal; the moments lower that metal by about 8 meV per Sr atom), double hcp La and hcp Zn.", "Our list of phases has no other structure of this formula, so none was compared."], "structure": {"cell": {"a": 5.449, "b": 16.36, "c": 7.609}, "sites": [["Sr", "2a", 0, 0, 0], ["Sr", "2d", 0, 0, 0.5], ["Sr", "4i", 0, 0.3327, 0], ["La", "4j", 0, 0.3371, 0.5], ["Zn", "4l", 0, 0.5, 0.2613], ["Zn", "8n", 0, 0.1725, 0.2745]], "relaxed_in": "r²SCAN", "before_relaxation": {"source": "a calculated one from the Alexandria database", "space_group": "Cmmm", "cell": {"a": 5.452, "b": 16.398, "c": 7.69}, "sites": [["Sr", "2a", 0, 0, 0], ["Sr", "2d", 0, 0, 0.5], ["Sr", "4i", 0, 0.3329, 0], ["La", "4j", 0, 0.3368, 0.5], ["Zn", "4l", 0, 0.5, 0.2602], ["Zn", "8n", 0, 0.1727, 0.2728]]}}, "values": {"formation_energy_eV_per_atom": -0.226, "energy_above_hull_meV_per_atom": 41, "cohesive_energy_eV_per_atom": 2.22, "band_gap_eV": 0.0, "states_at_fermi_level_per_eV_per_atom": 0.65, "unenhanced_sommerfeld_coefficient_mJ_per_K2_per_mol_of_atoms": 1.53, "density_g_per_cm3": 5.0, "volume_Å3_per_atom": 28.27, "magnetic_order": "none", "dimensions_of_bonding": 3, "is_polar": false, "nearest_neighbours_Å": {"La–Zn": 3.19, "Sr–Zn": 3.27}, "neighbours": {"Sr1": "8 Zn (4 at 3.37 and 4 at 3.51 Å) and 6 Sr (2 at 3.80 and 4 at 3.86 Å)", "Sr2": "8 Zn (4 at 3.27 and 4 at 3.30 Å), 2 Sr at 3.80 Å and 4 La at 3.81 Å", "Sr3": "8 Zn (2 at 3.35, 2 at 3.38 and 4 at 3.43 Å), 2 La at 3.81 Å and 4 Sr (2 at 3.84 and 2 at 3.86 Å)", "La": "8 Zn (2 at 3.19, 4 at 3.22 and 2 at 3.23 Å), 4 Sr at 3.81 Å and 2 La at 3.94 Å", "Zn1": "2 La at 3.23 Å and 6 Sr (2 at 3.27, 2 at 3.37 and 2 at 3.38 Å)", "Zn2": "3 La (1 at 3.19 and 2 at 3.22 Å), 5 Sr at 3.30 to 3.51 Å and 1 Zn at 3.43 Å"}, "lowest_mixture_of_other_formulas": [{"formula": "LaZn2", "space_group": "Imma", "share_of_atoms": 0.5, "formation_energy_eV_per_atom": -0.4, "structure_is_from": "the Materials Project"}, {"formula": "SrZn", "space_group": "Pnma", "share_of_atoms": 0.333, "formation_energy_eV_per_atom": -0.201, "structure_is_from": "the Materials Project"}, {"formula": "Sr", "share_of_atoms": 0.167}], "energy_above_that_mixture_meV_per_atom": 41}, "notes_on_the_results": {"notes": ["The relaxed crystal is itself among the listed phases, one from Alexandria.", "No lower state came from starting with parallel spins."]}, "run_times": {"relaxation_and_ground_state": ["The learned potential PET-MAD, first guess at the structure, which DFT may not use (12 atoms): 17 s on 4 vCPUs (AMD EPYC).", "r²SCAN single point, 2 runs (12 atoms): 18 s (120 k-points, light settings) and 28 s (24 k-points, spin-polarised) on 4 vCPUs (AMD EPYC).", "r²SCAN single point, 3 runs (12 atoms): from 9 s (270 k-points) to 13 s (120 k-points, spin-polarised, light settings) on 16 vCPUs (AMD EPYC), summing to 32 s.", "r²SCAN relaxation (12 atoms, 144 k-points, 5 steps): 17 s on 16 vCPUs (AMD EPYC).", "r²SCAN single point with band energies (12 atoms, 144 k-points, bands at 116 k-points): 20 s on 16 vCPUs (AMD EPYC).", "Together these used 23 vCPU-minutes."]}}